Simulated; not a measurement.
{"formula": "LaPd2H3", "space_group": "Cc", "property": "refractive index and optical absorption", "method": {"name": "r²SCAN by independent particles, moved to HSE06's gap, without excitons, local fields, phonons or spin–orbit coupling", "program": "dft", "known_error": "In our tests on 54 crystals with direct gaps over 1.2 eV, it missed the refractive index measured below the gap by 3% on average, while Abbe numbers were about a quarter too high, and absorption near the edge was often only half the measured."}, "notes": ["r²SCAN misplaces the f levels of La, so the transitions from or to them are unreliable.", "The onsets share the error of HSE06's gap. In our tests on nine compounds of Pd, Pt or Ir without moments, none an oxide, fluoride or chloride, HSE06 missed the measured gap by 0.3 eV on average, either way.", "Coordinates of k are in the reciprocal axes of the conventional cell."], "caution": "The crystal's structure or ground state is in some doubt; see the notes after the results.", "structure": {"cell": {"a": 7.277, "b": 8.329, "c": 5.312, "beta": 100.07}, "sites": [["La", "4a", 0, 0.1962, 0], ["Pd", "4a", 0.179, 0.4709, 0.662], ["Pd", "4a", 0.3126, 0.0326, 0.7975], ["H", "4a", 0.1829, 0.0994, 0.4961], ["H", "4a", 0.3159, 0.4218, 0.974], ["H", "4a", 0.4449, 0.1258, 0.0837]], "relaxed_in": "r²SCAN", "starting_structure": "a calculated one from the Alexandria database"}, "values": {"refractive_index_at_long_wavelengths": 3.52, "electronic_permittivity": 12.4, "refractive_index_at_589_nm": 3.71, "refractive_index_at_589_nm_by_polarisation": {"at 5° from a": 3.0, "along b": 3.08, "nearly perpendicular to the ab plane": 4.83}, "birefringence_at_long_wavelengths": 0.357, "birefringence_at_589_nm": 1.839, "abbe_number": null, "onset_of_direct_absorption_at_1_per_μm_eV": 1.54, "onset_above_band_gap_eV": 0.09, "onset_of_direct_absorption_at_10_per_μm_eV": 1.64, "direct_absorption_at_589_nm_per_μm": 36, "efficiency_of_an_ideal_solar_cell_0.5_μm_thick_by_direct_absorption_percent": 29.2}, "ground_state": {"method": "r²SCAN", "program": "dft", "energy_above_hull_meV_per_atom": 54, "magnetic_order": "none"}, "notes_on_the_results": {"notes": ["Every transition is moved up by 0.36 eV, which makes the least direct gap 1.54 eV, as in HSE06. The band gap in HSE06 is 1.45 eV, and without phonons nothing is absorbed between the two.", "The transition across r²SCAN's least direct gap, at a point near k = (0.35, 0.41, 0.35), is weak: its Kane energy 2|p|²/m is 0.84 eV, as a mean over polarisations. No transition at that point up to 3.0 eV higher has a mean Kane energy of 1 eV.", "The polarisations' onsets lie close together: their spread, from where one reaches 1 per μm to where all do, is 0.08 eV.", "Up to 9 eV, the mean ε₂, smoothed by 0.1 eV, has peaks of 14 at 2.0 eV and 13 at 3.0 eV.", "Light of 589 nm lies above the direct gap, so the index there is the real part of a complex one, which we haven't tested and which can change fast with the wavelength. The mean index doesn't rise from 656 nm to 486, where it is 4.17 and 3.44, so it has no Abbe number.", "Sunlight (AM1.5G) offers 30.7 mA/cm² above the band gap of 1.45 eV, of which a film 500 nm thick on a mirror, with no reflection at its front, absorbs 27.5 by direct transitions. With only the radiative loss of a perfect absorber with that gap, a film's efficiency would be 29.2%.", "The remaining notes are on the crystal's structure and ground state.", "Started from a learned potential's guess instead, DFT relaxes the crystal into another form, with space group Imma and 13.04 Å³ per atom, which is 30 meV per atom lower, and which the energy above the hull doesn't count.", "At its size, the gap in r²SCAN is typically 20 to 40% too narrow, by our tests, and can be under half the real one."]}, "run_times": {"this_property": ["HSE06 single point with band energies (12 atoms, 5×5×5 k-mesh, bands at 11 k-points): 53 s on 16 vCPUs (Intel Xeon).", "r²SCAN single point with independent-particle optics (12 atoms, 120 k-points, 60-point k-mesh for the optics, 130 bands, k·p interpolation between the k-points): 2.0 min on 4 vCPUs (Intel Xeon).", "r²SCAN single point with independent-particle optics (12 atoms, 120 k-points, 1 k-point for the optics, 60 empty bands): 43 s on 4 vCPUs (Intel Xeon).", "Together these used 25 vCPU-minutes."]}}